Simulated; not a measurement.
{"formula": "ZrGaAl", "space_group": "P-6m2", "property": "relaxed structure and formation energy", "method": {"name": "r²SCAN", "program": "dft", "known_error": "On alloys and other crystals with few anions or none in our tests, it missed measured formation enthalpies by 0.05 eV per atom and volumes by 1.5% on average. Its competing phases and elements may have used any of our builds. Put on one zero, their energies agreed within 0.13 meV per atom in nine of ten, but about one magnetic run in fifty ended in another state."}, "notes": ["The hull is built from a list of measured and predicted phases of these elements, in the same method. Most of those were relaxed by a learned potential and then loosely by DFT, which in a few left the potential's cell as it was.", "In our tests the cohesive energies of 22 transition metals missed by 0.4 eV per atom on average, and a compound carries its elements' errors in proportion.", "The states at the Fermi level are averaged over about 0.1 eV.", "The formation energy is relative to ω-Zr (lower in r²SCAN than its usual form), α-Ga and fcc Al."], "values": {"formation_energy_eV_per_atom": -0.536, "energy_above_hull_meV_per_atom": 104, "cohesive_energy_eV_per_atom": 4.58, "band_gap_eV": 0.0, "states_at_fermi_level_per_eV_per_atom": 0.21, "unenhanced_sommerfeld_coefficient_mJ_per_K2_per_mol_of_atoms": 0.5, "density_g_per_cm3": 5.81, "volume_Å3_per_atom": 17.91, "magnetic_order": "none", "dimensions_of_bonding": 3, "is_polar": false, "nearest_neighbours_Å": {"Ga–Al": 2.4, "Zr–Ga": 3.0}, "neighbours": {"Zr": "6 Ga at 3.00 Å, 6 Al at 3.00 Å and 2 Zr at 3.58 Å", "Ga": "3 Al at 2.40 Å and 6 Zr at 3.00 Å", "Al": "3 Ga at 2.40 Å and 6 Zr at 3.00 Å"}, "shortest_distances_of_other_pairs_Å": {"Ga–Ga": 3.58, "Al–Al": 3.58}, "lowest_mixture_of_other_formulas": [{"formula": "ZrAl2", "space_group": "P6_3/mmc", "share_of_atoms": 0.5, "formation_energy_eV_per_atom": -0.607, "structure_is_from": "the Materials Project"}, {"formula": "ZrGa2", "space_group": "Imma", "share_of_atoms": 0.5, "formation_energy_eV_per_atom": -0.642, "structure_is_from": "our own calculations"}], "energy_above_that_mixture_meV_per_atom": 88}, "structure": {"cell": {"a": 4.161, "c": 3.584}, "sites": [["Zr", "1a", 0, 0, 0], ["Ga", "1d", "1/3", "2/3", 0.5], ["Al", "1f", "2/3", "1/3", 0.5]], "relaxed_in": "r²SCAN", "before_relaxation": {"source": "a calculated one from the Alexandria database", "space_group": "P-6m2", "cell": {"a": 4.202, "c": 3.563}, "sites": [["Zr", "1a", 0, 0, 0], ["Ga", "1d", "1/3", "2/3", 0.5], ["Al", "1f", "2/3", "1/3", 0.5]]}}, "notes_on_the_results": {"notes": ["DFT reaches this structure both by itself and after a learned potential has taken the relaxation's first steps. No distortion of lower symmetry was looked for, except any that an order of spins or orbitals brings, so the crystal may be unstable against one.", "The crystal lies 104 meV per atom above another structure of this formula, one built by analogy with a form of ScGaAl, in space group Pnma. That structure has a formation energy of −0.640 eV per atom and 17.6 Å³ per atom, and is listed with 12 atoms in its primitive cell. On its own mesh of k-points, that structure's gap is zero in r²SCAN.", "The ZrGa₂ in the mixture lies 26 meV per atom below a measured form, which is in space group Cmmm (COD 1522709).", "No lower state came from starting with parallel spins.", "Its electrons could fill whole bands, but these overlap the next by at least 1.76 eV."]}, "run_times": {"relaxation_and_ground_state": ["The learned potential PET-MAD, first guess at the structure, which DFT may not use (3 atoms): 8 s on 4 vCPUs (AMD EPYC).", "r²SCAN single point, 5 runs (3 atoms): from 5 s (189 k-points, spin-polarised) to 13 s (810 k-points, spin-polarised, light settings) on 4 vCPUs (Intel Xeon), summing to 39 s.", "r²SCAN relaxation, 3 runs (3 atoms): from 11 s (891 k-points, 2 steps) to 14 s (972 k-points, 9 steps) on 4 vCPUs (Intel Xeon), summing to 36 s.", "r²SCAN relaxation (3 atoms, 4,864 k-points, 5 steps): 13 s on 16 vCPUs (Intel Xeon).", "r²SCAN single point with band energies (3 atoms, 1,100 k-points, bands at 308 k-points): 7 s on 4 vCPUs (Intel Xeon).", "Together these used 9.5 vCPU-minutes."]}}